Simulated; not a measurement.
{"material": "amorphous SiO₂/largely crystalline HfO₂ with an oxide layer of 50% Dy and 50% Nb", "family": "dipole layers between amorphous silica and largely crystalline hafnia", "design": {"dopant": "Dy", "codopant": "Nb", "share": 50}, "added_cations_1e14_per_cm2": {"Dy": 3.63, "Nb": 3.63}, "method": "Learned potentials made this structure. NEP89 quenched the two films, and PET-MAD relaxed them, and then, with every mass set to 25 u, melted the middle of the stack at 5000 K, held it at 3200 K for 4.5 ps, cooled it to 1400 K in 9 ps and then to 100 K, and relaxed it. r²SCAN in our DFT code at 500 eV (PAW, Γ point, dipole correction) then relaxed it for up to 12 steps, towards 0.12 eV/Å. Atoms tagged 0 stayed where the potentials put them, and those tagged 2 moved as one body. The undoped stacks' and crystalline oxides' values were calculated beforehand in our DFT code, with the same PAW files. A threshold shift is the vacuum step of a blank, which is the same stack with a layer of HfO₂, less this stack's. The learned potential is poor for open 4f shells, so it melted Y in place of Dy, and only the DFT relaxation tells the two apart. There Dy is trivalent, with its 4f electrons held in the core, so their levels are left out of the gap.", "check_against_measurements": "This method missed its check: for six elements, differences between mean shifts were 0.32 V off, where 0.25 was allowed and predicting no change gives 0.44. That supports a large change's direction, and not its size. The other quantities are unchecked. Measured with Dy alone, in other stacks: about −0.25 V from a 1 nm cap, of which an unknown share reached the interface (Van Elshocht et al., Journal of Vacuum Science and Technology B 27, 209, 2009). No measured shift was compared for Nb.", "limits": "There is no silicon channel, gate metal or fixed charge, and the layer was put at the interface by hand. The potentials have no explicit long-range electrostatics. PET-MAD's energies favour large dipoles more than r²SCAN's do, so it probably exaggerates differences between layers. The slab's free faces can set its gap. The melt's height is fixed by an assumed volume for each oxide, which the added thickness mostly repeats.", "note": "This is one small glass. Its step scatters from glass to glass by 0.6 to 1.2 V, depending on the layer, so only the mean of many is a prediction. A state's shares are as our DFT code divides it among the atoms, and another division would give other shares.", "caution": "Some of these results are doubtful; see the notes after them.", "zero_of_the_shifts": "The blank only adds HfO₂ to HfO₂, which should shift nothing, yet its vacuum step lies 0.26 ± 0.05 V from that of the stack with no layer, for an unknown cause. So the zero of these shifts is unsure by about that much, and those from the blank were mostly more negative than the measured ones.", "threshold_shift_of_all_cells_V": {"mean": -0.308, "standard_error": 0.074, "cells": 126, "mean_from_the_stack_with_no_layer": -0.041}, "r2SCAN": {"vacuum_step_hafnia_less_silica_eV": -1.781, "slab_gap_eV": 3.207, "highest_filled_state_shares": {"O": 0.95, "Si": 0.03, "Hf": 0.01, "Dy": 0.01, "Nb": 0.0}, "lowest_empty_state_shares": {"O": 0.33, "Si": 0.01, "Hf": 0.03, "Dy": 0.01, "Nb": 0.62}, "threshold_shift_V": -0.604, "largest_force_left_eV_per_angstrom": 0.111, "dopants": {"Dy": {"effective_coordination_number": 5.36, "oxygen_bond_angstrom": 2.277, "share_of_its_oxygens_on_Si": 0.41, "share_of_its_oxygens_on_Hf": 0.36}, "Nb": {"effective_coordination_number": 4.59, "oxygen_bond_angstrom": 1.931, "share_of_its_oxygens_on_Si": 0.45, "share_of_its_oxygens_on_Hf": 0.35}}, "Si_O_Si_bridges": 38, "oxygens_on_one_Si": 20, "O_O_bonds": 0}, "structure_from_the_learned_potentials": {"cell_angstrom": [10.5, 10.5, 30.0], "elements": "O Si Si Si O O O Si O O O Si Si O Si O Si Si Si O Si O O Si O O O Si Si O O O O O Si O O Si O O Si O O O O Si O O Si O O O O Si O Si O O O Si Si O O Si O O O O O O O O Hf O O Hf O O O O Hf O O Hf Hf O Hf O O O Hf O Hf O O O O O Hf O Hf O O O Hf O O Hf O O Hf Hf O O Hf O O O O Hf Hf O O O O Hf O Hf O O Hf O O O Hf O O O Hf O Hf O O Hf O O O Dy Nb O Nb Nb O Dy O O O O O O O Dy O O O Dy O Nb", "tags": "111000111110010001101110010110011100010110000011001010110000011100100001212122111212211222111112212121112212111121222211221111222212112222221121111111111111111111111111", "positions_angstrom": [[2.636, 8.278, 15.791], [4.427, 3.951, 11.527], [6.384, 7.415, 9.382], [1.159, 3.825, 6.189], [6.919, 7.622, 6.204], [6.469, 1.469, 6.426], [10.255, 4.205, 10.151], [9.289, 3.587, 11.28], [7.466, 0.171, 11.304], [5.767, 2.888, 14.72], [3.079, 7.776, 10.607], [8.874, 3.632, 6.514], [10.361, 4.846, 8.69], [1.491, 10.21, 10.832], [3.841, 4.795, 5.993], [1.033, 4.197, 7.776], [7.846, 0.888, 7.103], [8.25, 1.057, 10.182], [3.983, 9.078, 10.251], [4.77, 3.497, 5.594], [6.992, 5.416, 11.699], [9.819, 0.786, 10.262], [6.289, 9.998, 13.66], [8.081, 8.376, 7.088], [1.217, 0.791, 8.426], [8.458, 4.773, 12.054], [1.856, 8.238, 7.606], [9.56, 10.16, 14.984], [0.515, 10.459, 9.605], [8.982, 2.022, 6.808], [10.392, 9.069, 9.058], [4.26, 2.534, 12.166], [5.508, 8.521, 10.165], [6.488, 6.021, 13.133], [2.26, 1.358, 7.323], [3.602, 4.779, 7.592], [3.718, 9.927, 8.816], [5.052, 2.383, 16.082], [2.317, 4.683, 5.4], [10.229, 2.862, 12.381], [2.244, 10.095, 12.245], [7.567, 8.204, 8.648], [1.594, 2.268, 6.174], [10.159, 4.002, 5.563], [4.715, 6.122, 5.671], [6.066, 3.047, 6.477], [3.744, 5.206, 12.25], [3.859, 10.012, 11.626], [0.318, 7.854, 8.082], [0.245, 6.421, 8.855], [8.959, 0.111, 13.499], [8.157, 9.908, 6.547], [1.905, 8.715, 12.988], [4.162, 3.597, 8.534], [10.041, 8.653, 15.09], [4.08, 7.664, 15.521], [7.372, 3.883, 5.952], [3.384, 2.216, 8.135], [7.768, 0.681, 8.689], [3.17, 9.232, 7.44], [5.41, 7.195, 6.681], [3.857, 3.994, 10.017], [7.05, 6.437, 10.473], [7.648, 9.97, 12.747], [5.585, 6.609, 8.196], [2.811, 0.039, 6.546], [2.285, 0.827, 13.238], [9.612, 7.793, 6.961], [8.996, 4.578, 7.837], [4.389, 8.449, 6.749], [5.712, 3.369, 8.049], [4.401, 7.534, 13.867], [4.224, 0.048, 24.171], [4.097, 6.145, 16.115], [5.697, 0.049, 22.786], [3.09, 10.46, 20.215], [2.932, 8.806, 24.543], [8.217, 7.047, 22.592], [8.17, 2.622, 10.601], [1.32, 3.26, 15.039], [0.415, 1.837, 19.334], [8.22, 3.548, 22.593], [7.048, 8.79, 20.87], [4.225, 3.549, 24.174], [6.809, 5.301, 23.078], [9.664, 8.982, 20.732], [0.591, 5.145, 18.367], [5.692, 7.05, 22.784], [0.126, 1.798, 24.594], [0.125, 8.8, 24.596], [2.378, 7.162, 20.382], [4.701, 3.792, 19.251], [8.491, 3.33, 20.599], [9.58, 1.645, 20.912], [1.912, 3.383, 18.64], [2.971, 0.05, 22.585], [5.372, 8.797, 24.599], [1.736, 8.939, 20.972], [9.476, 3.548, 24.174], [8.906, 3.164, 14.92], [1.558, 5.303, 23.072], [1.759, 1.835, 20.937], [7.567, 3.152, 18.807], [6.033, 4.195, 11.376], [1.562, 1.8, 23.071], [0.441, 7.052, 22.781], [5.46, 8.418, 15.899], [6.812, 1.799, 23.079], [3.9, 8.351, 19.873], [9.575, 0.38, 18.772], [5.723, 1.777, 19.285], [8.88, 7.283, 20.501], [5.696, 3.55, 22.787], [7.174, 0.257, 18.846], [1.561, 8.801, 23.07], [0.446, 0.05, 22.78], [0.123, 5.3, 24.597], [5.37, 5.3, 24.6], [0.785, 6.002, 16.591], [3.033, 3.408, 20.439], [9.474, 7.049, 24.174], [8.223, 0.043, 22.593], [0.274, 6.669, 19.678], [6.981, 1.797, 20.954], [1.453, 6.258, 13.61], [8.43, 10.479, 20.484], [2.969, 3.551, 22.59], [9.479, 0.046, 24.173], [8.183, 5.301, 24.547], [8.185, 1.801, 24.548], [8.39, 1.385, 17.472], [2.929, 5.305, 24.543], [2.737, 5.946, 18.581], [2.134, 5.208, 21.001], [6.81, 8.799, 23.077], [2.965, 7.058, 22.588], [0.444, 3.551, 22.781], [2.933, 1.802, 24.542], [4.222, 7.051, 24.172], [5.373, 1.799, 24.6], [1.0, 7.312, 15.176], [9.059, 5.187, 17.747], [8.183, 8.798, 24.55], [2.905, 6.963, 12.474], [7.848, 7.262, 18.778], [6.148, 1.881, 17.161], [10.195, 3.832, 19.758], [2.076, 1.916, 16.686], [4.266, 5.182, 17.76], [3.964, 1.228, 15.67], [7.4, 5.338, 18.418], [10.462, 2.457, 14.234], [1.977, 0.626, 18.645], [4.488, 1.01, 13.48], [3.977, 3.454, 16.751], [4.21, 1.729, 20.666], [0.284, 0.759, 15.16], [4.678, 0.059, 18.931], [6.399, 4.739, 16.908], [7.814, 8.341, 12.794], [8.414, 0.052, 16.048], [5.88, 8.659, 18.931], [7.513, 6.861, 15.249], [7.691, 5.281, 20.505], [10.238, 2.329, 17.408], [7.198, 4.564, 14.858], [5.484, 6.342, 18.599], [6.507, 7.808, 14.139]]}, "structure_after_r2SCAN": {"cell_angstrom": [10.5, 10.5, 30.0], "elements": "O Si Si Si O O O Si O O O Si Si O Si O Si Si Si O Si O O Si O O O Si Si O O O O O Si O O Si O O Si O O O O Si O O Si O O O O Si O Si O O O Si Si O O Si O O O O O O O O Hf O O Hf O O O O Hf O O Hf Hf O Hf O O O Hf O Hf O O O O O Hf O Hf O O O Hf O O Hf O O Hf Hf O O Hf O O O O Hf Hf O O O O Hf O Hf O O Hf O O O Hf O O O Hf O Hf O O Hf O O O Dy Nb O Nb Nb O Dy O O O O O O O Dy O O O Dy O Nb", "tags": "111000111110010001101110010110011100010110000011001010110000011100100001212122111212211222111112212121112212111121222211221111222212112222221121111111111111111111111111", "positions_angstrom": [[2.684, 8.406, 15.732], [4.453, 3.975, 11.522], [6.386, 7.416, 9.373], [1.159, 3.825, 6.189], [6.919, 7.622, 6.204], [6.469, 1.469, 6.426], [10.276, 4.23, 10.158], [9.298, 3.614, 11.271], [7.459, 0.228, 11.287], [5.821, 3.01, 14.647], [3.062, 7.787, 10.577], [8.874, 3.632, 6.514], [10.361, 4.846, 8.69], [1.484, 10.226, 10.842], [3.841, 4.795, 5.993], [1.033, 4.197, 7.776], [7.846, 0.888, 7.103], [8.26, 1.089, 10.164], [3.986, 9.074, 10.238], [4.77, 3.497, 5.594], [7.008, 5.445, 11.69], [9.823, 0.803, 10.248], [6.339, 10.066, 13.648], [8.081, 8.376, 7.088], [1.217, 0.791, 8.426], [8.473, 4.802, 12.054], [1.856, 8.238, 7.606], [9.586, 10.282, 14.942], [0.516, 10.462, 9.605], [8.982, 2.022, 6.808], [10.392, 9.069, 9.058], [4.26, 2.556, 12.146], [5.507, 8.508, 10.169], [6.518, 6.104, 13.102], [2.26, 1.358, 7.323], [3.602, 4.779, 7.592], [3.718, 9.927, 8.816], [5.098, 2.518, 16.001], [2.317, 4.683, 5.4], [10.244, 2.891, 12.357], [2.263, 10.106, 12.239], [7.567, 8.204, 8.648], [1.594, 2.268, 6.174], [10.159, 4.002, 5.563], [4.715, 6.122, 5.671], [6.066, 3.047, 6.477], [3.795, 5.244, 12.244], [3.869, 10.008, 11.612], [0.318, 7.854, 8.082], [0.245, 6.421, 8.855], [8.993, 0.226, 13.456], [8.157, 9.908, 6.547], [1.908, 8.73, 12.984], [4.162, 3.597, 8.534], [10.052, 8.773, 15.035], [4.113, 7.773, 15.44], [7.372, 3.883, 5.952], [3.384, 2.216, 8.135], [7.768, 0.681, 8.689], [3.17, 9.232, 7.44], [5.41, 7.195, 6.681], [3.88, 4.015, 10.016], [7.074, 6.441, 10.45], [7.689, 10.046, 12.728], [5.585, 6.609, 8.196], [2.811, 0.039, 6.546], [2.342, 0.827, 13.241], [9.612, 7.793, 6.961], [8.996, 4.578, 7.837], [4.389, 8.449, 6.749], [5.712, 3.369, 8.049], [4.438, 7.626, 13.796], [4.252, 0.202, 24.07], [4.112, 6.244, 16.01], [5.724, 0.204, 22.685], [3.117, 10.605, 20.116], [2.959, 8.96, 24.442], [8.244, 7.202, 22.491], [8.186, 2.656, 10.577], [1.363, 3.366, 14.964], [0.432, 1.979, 19.236], [8.247, 3.703, 22.492], [7.055, 8.953, 20.764], [4.252, 3.703, 24.073], [6.836, 5.456, 22.977], [9.673, 9.124, 20.655], [0.621, 5.293, 18.272], [5.719, 7.204, 22.683], [0.153, 1.952, 24.493], [0.152, 8.954, 24.496], [2.395, 7.316, 20.273], [4.731, 3.951, 19.182], [8.525, 3.488, 20.502], [9.598, 1.799, 20.812], [1.954, 3.528, 18.518], [2.998, 0.204, 22.484], [5.4, 8.952, 24.498], [1.756, 9.094, 20.863], [9.504, 3.703, 24.073], [8.931, 3.266, 14.898], [1.585, 5.457, 22.971], [1.779, 2.002, 20.838], [7.594, 3.313, 18.723], [6.061, 4.212, 11.396], [1.589, 1.955, 22.97], [0.468, 7.206, 22.68], [5.497, 8.506, 15.839], [6.839, 1.953, 22.978], [3.922, 8.506, 19.769], [9.603, 0.52, 18.681], [5.745, 1.934, 19.207], [8.912, 7.423, 20.402], [5.724, 3.704, 22.686], [7.194, 0.404, 18.757], [1.588, 8.956, 22.968], [0.473, 0.205, 22.679], [0.15, 5.454, 24.496], [5.397, 5.454, 24.499], [0.796, 6.185, 16.513], [3.053, 3.564, 20.341], [9.502, 7.204, 24.073], [8.25, 0.197, 22.492], [0.283, 6.813, 19.587], [7.003, 1.957, 20.86], [1.49, 6.294, 13.6], [8.453, 10.623, 20.389], [2.996, 3.706, 22.489], [9.506, 0.201, 24.072], [8.21, 5.456, 24.446], [8.213, 1.956, 24.448], [8.406, 1.536, 17.395], [2.956, 5.459, 24.442], [2.761, 6.104, 18.484], [2.147, 5.36, 20.891], [6.837, 8.954, 22.976], [2.992, 7.213, 22.487], [0.471, 3.706, 22.68], [2.96, 1.956, 24.441], [4.249, 7.205, 24.071], [5.4, 1.953, 24.499], [1.041, 7.464, 15.082], [9.082, 5.326, 17.632], [8.21, 8.953, 24.449], [2.927, 6.978, 12.449], [7.878, 7.412, 18.684], [6.192, 2.031, 17.086], [10.231, 3.985, 19.662], [2.144, 2.067, 16.624], [4.296, 5.325, 17.67], [4.022, 1.348, 15.611], [7.433, 5.496, 18.317], [10.481, 2.553, 14.211], [2.005, 0.775, 18.554], [4.524, 1.031, 13.453], [4.019, 3.572, 16.681], [4.225, 1.882, 20.57], [0.323, 0.86, 15.127], [4.705, 0.216, 18.841], [6.413, 4.88, 16.826], [7.878, 8.423, 12.773], [8.439, 0.188, 15.992], [5.907, 8.818, 18.828], [7.576, 6.959, 15.215], [7.729, 5.442, 20.415], [10.249, 2.489, 17.329], [7.255, 4.662, 14.808], [5.508, 6.499, 18.49], [6.559, 7.884, 14.103]]}, "notes_on_the_results": {"known_limit": "Where our DFT code holds a lanthanide's 4f shell in the core, it uses pslibrary's PAW files with an added f projector. That projector was set by agreement with VASP, so a repeat in VASP isn't wholly independent. "}, "run_times": ["melt and quench of 2 cells with the learned potential PET-MAD, 64 runs (168 atoms): 1,987 to 5,715 s each on 4 vCPUs (AMD EPYC, Intel Xeon).", "r²SCAN relaxation in our DFT code, 127 runs (168 atoms): 121 to 622 s each on 16 vCPUs (AMD EPYC, Intel Xeon).", "HSE06 single point in our DFT code, 4 runs (168 atoms): 424 to 1,151 s each on 16 vCPUs (AMD EPYC, Intel Xeon)."]}